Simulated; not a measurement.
{"material": "Cr(110) on Ta₂O₅(111) (B-type pentoxide structure)", "family": "metal films on oxides and halides", "design": {"metal": "Cr(110)", "substrate": "Ta2O5(111)"}, "interface": "Cr(110) on Ta₂O₅(111) (B-type pentoxide structure)", "metal_structure": "bcc", "model": "A clean film on a clean face, at 0 K. It is strained to a common cell with at least six of its atoms to a layer, and never to a smaller one or a multiple of that, even where the two lattices match, so it usually meets the face at many different sites. The work of adhesion is the work to part them, or twice the metal's surface energy if that is less. The contact angle follows from it by the Young–Dupré equation.", "method": "r²SCAN+rVV10 with PAW at 450 eV, in our DFT code. The learned potential PET-MAD searched for the face's reconstruction and the film's placing, and DFT relaxed the lowest that it found, with the ceramic's lower half held and the film's outer layers rigid. There is no dipole correction. Each material's crystal and surface energy, and an insulator's band edges, were calculated once beforehand, and aren't among this design's timed runs.", "check_against_measurements": {"summary": "The work of adhesion was compared with published wetting, mostly read at second hand (Harding 1970, Ogino 1973, Li 1992, Gladkikh 2015, and others). Nearly all is of liquid drops, whose works were divided by 0.78, the median ratio of the liquids' measured tensions to the calculated surface energies. On 46 pairs, changes were 0.73 J/m² off, against 0.84 for predicting none, but changes of substrate alone were no better than predicting none, and Fe, Co and Ni on silica came out about 1 J/m² too low. So the least change is supported only for a change of metal. A single contact angle, fitted to all pairs, does better, at 0.60. Pairs that reacted in the laboratory were left out, though some are allowed here, such as Ti on MgO. The angle was not scored, and the height and the barrier are unchecked. Three pairs that were found later, on Y₂O₃ and BaTiO₃, were missed by 0.4 to 0.6 J/m², and leave those figures nearly as they are. Only 16 of the listed crystals were compared, so the rest are unchecked, as are films of Sb, Bi and compounds.", "properties": {"work of adhesion": {"bar": "missed, with an error in a change of 0.73 J/m² where at most 0.45 was allowed, and 73% of signs right where 80% were needed", "least_change_taken_as_resolved": "0.8 J/m²"}}, "failed": {"a work of adhesion's change between two substrates": "an error in a change of 0.68 J/m², against a bar of 0.45 and 0.60 for predicting no change"}}, "warnings": ["A barrier below about 1 eV may be no barrier at all, since r²SCAN's Fermi level stops near its own conduction edge, which lies up to 0.8 eV below HSE06's.", "This method makes chromium far too magnetic, with 2.4 to 2.8 μB inside test films and a lattice constant of 2.945 Å in our DFT code, and 2.7 μB and 2.950 Å for the crystal in VASP, against a measured 0.62 μB and 2.884 Å (as quoted by Harris-Lee et al. 2021, arXiv:2103.02532). Held nonmagnetic, in cells of other strains, its surface energy was a quarter higher, and its work to part about 0.1 J/m² higher on three oxides and 1.0 higher on one nitride. So its values needn't be real chromium's.", "The pair was screened for reactions by a potential with no spin, which can miss this metal's.", "There is no Hubbard U, and no spin unless the metal is a magnet, so electrons that pass to the oxide's cations are poorly described."], "work_of_adhesion_J_per_m2": 1.86, "work_to_part_J_per_m2": 1.86, "work_to_part_before_sides_relax_J_per_m2": 3.32, "work_to_part_by_PET_MAD_J_per_m2": 1.92, "contact_angle_degrees": 114, "metal_surface_energy_J_per_m2": 3.13, "ceramic_surface_energy_mean_of_both_faces_J_per_m2": 1.17, "first_layer_above_highest_ceramic_atom_angstrom": 1.43, "first_layer_to_nearest_ceramic_atom": {"Cr–O": {"least_angstrom": 2.0, "mean_angstrom": 2.2}, "Cr–Ta": {"least_angstrom": 2.71, "mean_angstrom": 3.1}}, "in_the_top_angstrom_of_a_cell_of_the_bare_face": "5 O and 2 Ta", "area_angstrom2": 100.1, "film_principal_strains": [0.0652, -0.042], "angle_as_laid_between_film_shortest_in_plane_bond_and_face_shortest_repeat_degrees": 20.1, "k_mesh": [3, 3, 1], "electron_barrier_with_HSE06_edges_eV": 0.73, "ceramic_HSE06_gap_on_its_mesh_eV": 4.79, "barrier_range_over_the_middle_atoms_eV": 0.41, "barrier_definition": "The bulk's HSE06 conduction edge, lined up on the electrostatic potential at the slab's middle atoms, less the slab's r²SCAN+rVV10 Fermi level. The range is the span of those atoms' line-ups. That span is between single sites of a thin, relaxed slab, and isn't the mean's error. In 173 test designs the innermost atoms alone moved the mean by at most about 0.25 eV.", "bulk_HSE06_and_r2SCAN_edges_seconds_on_16_CPUs": 100, "crystals": ["Ta₂O₅ is indexed in C2/c, with a = 12.782 Å, b = 4.846 Å, c = 5.512 Å, β = 104.2°, as DFT relaxed it. It started from the Crystallography Open Database's entry 1528678, of Nb2O5, which PET-MAD relaxed first."], "structure_relaxed_by_PET_MAD": {"cell_angstrom": [[6.382, 7.325, 0.0], [-7.287, 7.325, 0.0], [0.0, 0.0, 27.666]], "elements": ["O", "O", "O", "O", "O", "O", "Ta", "Ta", "O", "O", "Ta", "Ta", "O", "O", "O", "O", "Ta", "Ta", "O", "O", "Ta", "Ta", "O", "O", "O", "O", "O", "O", "O", "O", "O", "O", "O", "O", "Ta", "Ta", "O", "O", "Ta", "Ta", "O", "O", "O", "O", "Ta", "Ta", "O", "O", "Ta", "Ta", "O", "O", "O", "O", "O", "O", "O", "O", "O", "O", "O", "O", "Ta", "Ta", "O", "O", "Ta", "Ta", "O", "O", "O", "O", "Ta", "Ta", "O", "O", "Ta", "Ta", "O", "O", "O", "O", "O", "O", "Cr", "Cr", "Cr", "Cr", "Cr", "Cr", "Cr", "Cr", "Cr", "Cr", "Cr", "Cr", "Cr", "Cr", "Cr", "Cr", "Cr", "Cr", "Cr", "Cr", "Cr", "Cr", "Cr", "Cr", "Cr", "Cr", "Cr", "Cr", "Cr", "Cr", "Cr", "Cr", "Cr", "Cr", "Cr", "Cr", "Cr", "Cr", "Cr", "Cr", "Cr", "Cr", "Cr", "Cr", "Cr", "Cr", "Cr", "Cr", "Cr", "Cr", "Cr", "Cr", "Cr", "Cr", "Cr", "Cr", "Cr", "Cr", "Cr", "Cr", "Cr", "Cr", "Cr", "Cr"], "positions_angstrom": [[-4.645, 8.37, 5.5], [2.19, 8.37, 5.5], [0.061, 6.979, 5.936], [-6.774, 6.979, 5.936], [0.587, 2.85, 6.247], [0.134, 10.175, 6.247], [-4.797, 9.995, 6.421], [2.038, 9.995, 6.421], [-2.813, 10.106, 6.409], [-2.36, 2.781, 6.409], [2.071, 6.576, 6.381], [-4.764, 6.576, 6.381], [2.413, 4.797, 5.952], [-4.421, 4.797, 5.952], [-1.481, 12.278, 7.202], [-1.029, 4.953, 7.202], [-1.327, 10.454, 7.468], [-0.874, 3.128, 7.468], [3.934, 6.97, 7.013], [-2.901, 6.97, 7.013], [5.79, 6.835, 7.433], [-1.045, 6.835, 7.433], [1.188, 6.394, 7.989], [-5.647, 6.394, 7.989], [-4.906, 9.376, 8.139], [1.929, 9.376, 8.139], [-0.65, 8.605, 8.318], [-0.198, 1.28, 8.318], [0.588, 3.772, 9.036], [0.135, 11.097, 9.036], [-2.442, 10.436, 9.109], [-1.99, 3.111, 9.109], [-1.509, 13.452, 9.492], [-1.056, 6.126, 9.492], [1.007, 5.528, 9.813], [0.554, 12.854, 9.813], [2.915, 5.445, 9.83], [-3.92, 5.445, 9.83], [1.219, 1.891, 9.84], [0.767, 9.217, 9.84], [-5.733, 7.46, 10.263], [1.102, 7.46, 10.263], [-2.856, 8.036, 10.404], [3.978, 8.036, 10.404], [4.302, 6.271, 10.813], [-2.532, 6.271, 10.813], [-4.671, 10.028, 10.868], [2.164, 10.028, 10.868], [-2.762, 9.948, 10.817], [-2.309, 2.623, 10.817], [-0.713, 9.417, 11.158], [-0.261, 2.092, 11.158], [0.721, 5.044, 11.624], [0.268, 12.369, 11.624], [-2.324, 11.702, 11.712], [-1.871, 4.377, 11.712], [5.706, 6.854, 12.37], [-1.128, 6.854, 12.37], [3.178, 6.269, 12.429], [-3.656, 6.269, 12.429], [-2.699, 9.101, 12.847], [4.136, 9.101, 12.847], [-0.75, 8.64, 13.095], [-0.298, 1.315, 13.095], [-5.706, 8.335, 13.048], [1.129, 8.335, 13.048], [-0.93, 12.318, 13.124], [-0.477, 4.993, 13.124], [-0.136, 3.22, 13.606], [-0.588, 10.546, 13.606], [-4.418, 10.897, 13.933], [2.416, 10.897, 13.933], [-4.259, 9.004, 14.018], [2.575, 9.004, 14.018], [0.919, 5.678, 14.344], [0.466, 13.004, 14.344], [2.885, 5.448, 14.11], [-3.95, 5.448, 14.11], [-2.34, 12.594, 14.554], [-1.887, 5.269, 14.554], [-0.905, 8.314, 15.012], [5.929, 8.314, 15.012], [-3.507, 7.407, 14.96], [3.328, 7.407, 14.96], [-4.284, 10.622, 16.218], [-3.346, 13.328, 16.312], [-7.573, 14.264, 16.31], [-2.818, 16.036, 16.304], [-6.968, 16.885, 16.231], [-2.186, 18.887, 16.309], [0.8, 12.456, 16.375], [1.562, 15.188, 16.413], [-2.365, 8.711, 16.304], [-1.734, 11.561, 16.309], [-6.035, 12.456, 16.375], [-0.739, 14.264, 16.31], [-5.273, 15.188, 16.413], [-0.133, 16.885, 16.231], [-4.737, 17.947, 16.218], [-3.798, 20.654, 16.312], [-2.04, 10.137, 18.077], [-1.303, 12.86, 18.153], [-5.606, 13.766, 18.22], [-0.606, 15.604, 18.157], [-4.956, 16.574, 18.168], [0.041, 18.35, 18.142], [-4.288, 19.277, 18.154], [-3.544, 22.053, 18.21], [1.878, 16.574, 18.168], [-3.835, 11.951, 18.154], [-1.756, 20.185, 18.153], [-3.091, 14.728, 18.21], [-7.441, 15.604, 18.157], [-2.493, 17.463, 18.077], [-6.794, 18.35, 18.142], [1.229, 13.766, 18.22], [-4.155, 10.586, 20.083], [-3.47, 13.333, 20.083], [-7.798, 14.249, 20.083], [-2.786, 16.08, 20.083], [-7.114, 16.996, 20.083], [-2.101, 18.827, 20.083], [0.858, 12.418, 20.083], [1.543, 15.165, 20.083], [-2.333, 8.755, 20.083], [-1.648, 11.502, 20.083], [-5.976, 12.418, 20.083], [-0.964, 14.249, 20.083], [-5.292, 15.164, 20.083], [-0.279, 16.996, 20.083], [-4.607, 17.912, 20.083], [-3.923, 20.659, 20.083], [-1.99, 10.128, 22.166], [-1.306, 12.875, 22.166], [-5.634, 13.791, 22.166], [-0.621, 15.622, 22.166], [-4.95, 16.538, 22.166], [0.063, 18.369, 22.166], [-4.265, 19.285, 22.166], [-3.58, 22.032, 22.166], [1.885, 16.538, 22.166], [-3.812, 11.96, 22.166], [-1.759, 20.201, 22.166], [-3.128, 14.707, 22.166], [-7.456, 15.622, 22.166], [-2.443, 17.454, 22.166], [-6.772, 18.369, 22.166], [1.2, 13.791, 22.166]]}, "structure_relaxed_by_DFT": {"cell_angstrom": [[6.382, 7.325, 0.0], [-7.287, 7.325, 0.0], [0.0, 0.0, 27.666]], "elements": ["O", "O", "O", "O", "O", "O", "Ta", "Ta", "O", "O", "Ta", "Ta", "O", "O", "O", "O", "Ta", "Ta", "O", "O", "Ta", "Ta", "O", "O", "O", "O", "O", "O", "O", "O", "O", "O", "O", "O", "Ta", "Ta", "O", "O", "Ta", "Ta", "O", "O", "O", "O", "Ta", "Ta", "O", "O", "Ta", "Ta", "O", "O", "O", "O", "O", "O", "O", "O", "O", "O", "O", "O", "Ta", "Ta", "O", "O", "Ta", "Ta", "O", "O", "O", "O", "Ta", "Ta", "O", "O", "Ta", "Ta", "O", "O", "O", "O", "O", "O", "Cr", "Cr", "Cr", "Cr", "Cr", "Cr", "Cr", "Cr", "Cr", "Cr", "Cr", "Cr", "Cr", "Cr", "Cr", "Cr", "Cr", "Cr", "Cr", "Cr", "Cr", "Cr", "Cr", "Cr", "Cr", "Cr", "Cr", "Cr", "Cr", "Cr", "Cr", "Cr", "Cr", "Cr", "Cr", "Cr", "Cr", "Cr", "Cr", "Cr", "Cr", "Cr", "Cr", "Cr", "Cr", "Cr", "Cr", "Cr", "Cr", "Cr", "Cr", "Cr", "Cr", "Cr", "Cr", "Cr", "Cr", "Cr", "Cr", "Cr", "Cr", "Cr", "Cr", "Cr"], "positions_angstrom": [[-4.645, 8.37, 5.5], [2.19, 8.37, 5.5], [0.061, 6.979, 5.936], [-6.774, 6.979, 5.936], [0.587, 2.85, 6.247], [0.134, 10.175, 6.247], [-4.797, 9.995, 6.421], [2.038, 9.995, 6.421], [-2.813, 10.106, 6.409], [-2.36, 2.781, 6.409], [2.071, 6.576, 6.381], [-4.764, 6.576, 6.381], [2.413, 4.797, 5.952], [-4.421, 4.797, 5.952], [-1.481, 12.278, 7.202], [-1.029, 4.953, 7.202], [-1.327, 10.454, 7.468], [-0.874, 3.128, 7.468], [3.934, 6.97, 7.013], [-2.901, 6.97, 7.013], [5.79, 6.835, 7.433], [-1.045, 6.835, 7.433], [1.188, 6.394, 7.989], [-5.647, 6.394, 7.989], [-4.906, 9.376, 8.139], [1.929, 9.376, 8.139], [-0.65, 8.605, 8.318], [-0.198, 1.28, 8.318], [0.588, 3.772, 9.036], [0.135, 11.097, 9.036], [-2.442, 10.436, 9.109], [-1.99, 3.111, 9.109], [-1.509, 13.452, 9.492], [-1.056, 6.126, 9.492], [1.007, 5.528, 9.813], [0.554, 12.854, 9.813], [2.915, 5.445, 9.83], [-3.92, 5.445, 9.83], [1.219, 1.891, 9.84], [0.767, 9.217, 9.84], [-5.733, 7.46, 10.263], [1.102, 7.46, 10.263], [-2.856, 8.036, 10.404], [3.978, 8.036, 10.404], [4.301, 6.27, 10.856], [-2.534, 6.27, 10.856], [-4.669, 10.01, 10.841], [2.165, 10.01, 10.841], [-2.745, 9.959, 10.832], [-2.292, 2.634, 10.832], [-0.719, 9.391, 11.156], [-0.266, 2.066, 11.156], [0.753, 5.028, 11.574], [0.3, 12.353, 11.574], [-2.309, 11.715, 11.626], [-1.856, 4.389, 11.626], [5.725, 6.854, 12.357], [-1.109, 6.854, 12.356], [3.172, 6.31, 12.459], [-3.662, 6.31, 12.459], [-2.775, 9.152, 12.846], [4.06, 9.152, 12.846], [-0.816, 8.619, 13.175], [-0.363, 1.293, 13.175], [-5.784, 8.353, 13.259], [1.051, 8.353, 13.259], [-0.846, 12.304, 13.131], [-0.393, 4.979, 13.131], [-0.114, 3.2, 13.539], [-0.566, 10.525, 13.539], [-4.662, 11.007, 13.583], [2.173, 11.007, 13.581], [-4.307, 9.224, 14.03], [2.528, 9.225, 14.03], [0.914, 5.688, 14.333], [0.462, 13.013, 14.333], [2.95, 5.483, 14.15], [-3.884, 5.482, 14.149], [-2.391, 12.468, 14.295], [-1.938, 5.143, 14.295], [-1.285, 8.461, 15.035], [5.55, 8.461, 15.035], [-3.909, 7.415, 14.993], [2.926, 7.416, 14.993], [-4.504, 10.847, 16.496], [-3.818, 13.687, 16.662], [-8.019, 14.572, 16.53], [-3.11, 16.396, 16.47], [-7.38, 17.224, 16.356], [-2.623, 19.234, 16.281], [0.537, 12.705, 16.394], [1.239, 15.438, 16.542], [-2.657, 9.07, 16.47], [-2.17, 11.909, 16.281], [-6.298, 12.705, 16.394], [-1.184, 14.572, 16.53], [-5.595, 15.438, 16.542], [-0.545, 17.224, 16.356], [-4.956, 18.172, 16.496], [-4.271, 21.012, 16.662], [-2.31, 10.423, 18.495], [-1.64, 13.147, 18.533], [-5.985, 14.063, 18.574], [-0.935, 15.914, 18.544], [-5.276, 16.827, 18.556], [-0.292, 18.655, 18.496], [-4.615, 19.566, 18.581], [-3.899, 22.336, 18.604], [1.558, 16.827, 18.556], [-4.162, 12.24, 18.581], [-2.092, 20.472, 18.533], [-3.446, 15.011, 18.604], [-7.769, 15.914, 18.544], [-2.763, 17.748, 18.496], [-7.127, 18.655, 18.496], [0.85, 14.063, 18.574], [-4.489, 10.874, 20.623], [-3.805, 13.621, 20.623], [-8.133, 14.537, 20.623], [-3.12, 16.368, 20.623], [-7.448, 17.284, 20.623], [-2.436, 19.115, 20.623], [0.523, 12.705, 20.623], [1.208, 15.452, 20.623], [-2.668, 9.043, 20.623], [-1.983, 11.79, 20.623], [-6.311, 12.705, 20.623], [-1.298, 14.537, 20.623], [-5.627, 15.452, 20.623], [-0.614, 17.284, 20.623], [-4.942, 18.199, 20.623], [-4.258, 20.946, 20.623], [-2.325, 10.416, 22.705], [-1.641, 13.163, 22.705], [-5.969, 14.079, 22.705], [-0.956, 15.91, 22.705], [-5.284, 16.826, 22.705], [-0.272, 18.657, 22.705], [-4.6, 19.573, 22.705], [-3.915, 22.32, 22.705], [1.55, 16.826, 22.705], [-4.147, 12.248, 22.705], [-2.094, 20.488, 22.705], [-3.463, 14.994, 22.705], [-7.791, 15.91, 22.705], [-2.778, 17.742, 22.705], [-7.106, 18.657, 22.705], [0.866, 14.079, 22.705]]}, "notes_on_the_results": {"warnings": ["Relaxed from where they part, the two sides would give 1.94 J/m². The work to part is less, since a side lies lower when it's relaxed as it was first made."]}, "run_times": ["search of a film's placings with PET-MAD (148 atoms): 151 s on 16 vCPUs (AMD EPYC).", "r²SCAN+rVV10 relaxation of a slab in our DFT code, 2 runs (148 atoms): 331 to 3,038 s each on 60 vCPUs (AMD EPYC).", "r²SCAN+rVV10 relaxation of a slab in our DFT code, 6 runs (64 to 84 atoms): 149 to 647 s each on 16 vCPUs (AMD EPYC, Intel Xeon).", "r²SCAN+rVV10 levels of a slab in our DFT code (148 atoms): 137 s on 60 vCPUs (AMD EPYC)."]}